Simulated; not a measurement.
{"material": "P4/nmm BiOCl(001) on Pm-3m RuAl(110)", "what": "A dielectric film's permittivity, and the inverse capacitance of its ideal interface, calculated in r²SCAN+rVV10", "check_against_measurements": "The interface capacitance from this method failed its check against measurements, so it is only an ideal, abrupt interface's and shouldn't be taken for a real device's. On six measured capacitors it did worse than guessing, being about 60 m²/F too low for two of amorphous Al₂O₃, for which sapphire stood in, and from 7 too low to 9 too high for the others. The permittivities were far better than guessing, but also missed the bars that were set beforehand: the static one through a few crystals with soft modes, and the electronic one narrowly.", "cell": {"method": "Both lattices are from r²SCAN+rVV10 in VASP, and the electrode is strained to fit the film. This is the pair's smallest fit, whose faces needn't be those that would grow. The learned potential PET-MAD, with D3's dispersion, relaxed 32 placings and chose the endings and how the two lie. r²SCAN+rVV10 in our DFT code then relaxed the stack to 0.01 eV/Å, within any symmetry that it nearly had, and with the electrode's last 3 Å held where that potential left it. The DFT runs have no spin. It wasn't searched for unstable modes, and nothing tests whether the two would react.", "film": {"bulk_lattice_lengths_A": [3.893, 3.893, 7.352], "atoms": 150, "thickness_between_outer_atoms_A": 34.7, "plane_at_the_interface_before_relaxing": "5 Cl"}, "electrode": {"bulk_lattice_lengths_A": [2.979, 2.979, 2.979], "atoms": 60, "thickness_between_outer_atoms_A": 8.5, "plane_at_the_interface_before_relaxing": "6 Ru and 6 Al", "strain_in_the_plane": "+3.3% and −2.6%"}, "shortest_distance_across": "2.58 Å, from the electrode's Ru to the film's Cl"}, "with_frozen_ions": {"method": "r²SCAN+rVV10, with electrons and then holes drawn in by a charged sheet over the film. The ions are frozen.", "program": "our DFT code", "no_value": "The gate changed the filling of the film's own levels by more than our limit, which is 2% of the added carriers, with both electrons and holes. That says nothing of a real stack's leakage, since this functional's gaps are too narrow and the levels may belong to the film's cut faces."}, "bulk_crystal": {"method": "The dielectric response of the film's bulk crystal in r²SCAN+rVV10, along the film's normal, at 0 K and in a fixed cell", "program": "our DFT code", "known_error": "Against measurements, the electronic value was 5% too high on average (41 crystals). The static one was a median of 5% off (43), but up to 60% too high where a mode is soft, and over three times too high in rutile.", "pressure_at_this_lattice_GPa": -0.1, "static_permittivity": 11.8, "electronic_permittivity": 4.77}, "structure": {"about": "As relaxed above. The first 150 atoms are the film's.", "cell_in_the_plane_A": [[3.893, 7.786], [-7.786, 3.893]], "symbols": "Cl Bi O O Bi Cl Cl Bi O O Bi Cl Cl Bi O O Bi Cl Cl Bi O O Bi Cl Cl Bi O O Bi Cl Cl Bi O O Bi Cl Cl Bi O O Bi Cl Cl Bi O O Bi Cl Cl Bi O O Bi Cl Cl Bi O O Bi Cl Cl Bi O O Bi Cl Cl Bi O O Bi Cl Cl Bi O O Bi Cl Cl Bi O O Bi Cl Cl Bi O O Bi Cl Cl Bi O O Bi Cl Cl Bi O O Bi Cl Cl Bi O O Bi Cl Cl Bi O O Bi Cl Cl Bi O O Bi Cl Cl Bi O O Bi Cl Cl Bi O O Bi Cl Cl Bi O O Bi Cl Cl Bi O O Bi Cl Cl Bi O O Bi Cl Ru Al Ru Al Ru Al Ru Al Ru Al Ru Al Ru Al Ru Al Ru Al Ru Al Ru Al Ru Al Ru Al Ru Al Ru Al Ru Al Ru Al Ru Al Ru Al Ru Al Ru Al Ru Al Ru Al Ru Al Ru Al Ru Al Ru Al Ru Al Ru Al Ru Al", "positions_A": "-2.45 4.54 51.61; -4.40 6.48 50.24; -4.40 4.54 48.99; -2.45 6.48 48.99; -2.45 4.54 47.74; -4.40 6.48 46.41; -2.45 4.53 44.21; -4.40 6.48 42.89; -4.40 4.53 41.64; -2.45 6.48 41.64; -2.45 4.53 40.39; -4.40 6.48 39.05; -2.45 4.53 36.86; -4.40 6.47 35.54; -4.40 4.53 34.29; -2.45 6.47 34.29; -2.45 4.53 33.04; -4.40 6.47 31.70; -2.45 4.53 29.51; -4.40 6.47 28.20; -4.40 4.52 26.94; -2.45 6.47 26.94; -2.45 4.52 25.70; -4.40 6.47 24.34; -2.46 4.52 22.16; -4.41 6.47 20.85; -4.42 4.54 19.59; -2.46 6.47 19.60; -2.45 4.53 18.35; -4.40 6.61 16.93; -2.45 8.43 51.61; -4.40 10.38 50.24; -4.40 8.43 48.99; -2.45 10.38 48.99; -2.45 8.43 47.74; -4.40 10.38 46.41; -2.45 8.43 44.21; -4.40 10.37 42.89; -4.40 8.43 41.64; -2.45 10.37 41.64; -2.45 8.43 40.39; -4.40 10.37 39.05; -2.45 8.42 36.86; -4.40 10.37 35.54; -4.40 8.42 34.29; -2.45 10.37 34.29; -2.45 8.42 33.04; -4.40 10.37 31.70; -2.45 8.42 29.51; -4.40 10.36 28.20; -4.40 8.42 26.94; -2.45 10.36 26.94; -2.45 8.42 25.70; -4.40 10.36 24.34; -2.46 8.42 22.16; -4.41 10.36 20.85; -4.41 8.42 19.58; -2.46 10.37 19.60; -2.47 8.41 18.35; -4.20 10.34 16.93; -6.34 4.54 51.61; -0.51 2.59 50.24; -0.51 0.64 48.99; -6.34 6.48 48.99; -6.34 4.54 47.74; -0.51 2.59 46.41; -6.34 4.53 44.21; -0.51 2.59 42.89; -0.51 0.64 41.64; -6.34 6.48 41.64; -6.34 4.53 40.39; -0.51 2.59 39.05; -6.34 4.53 36.86; -0.51 2.58 35.54; -0.51 0.64 34.29; -6.34 6.47 34.29; -6.34 4.53 33.04; -0.51 2.58 31.70; -6.35 4.53 29.51; -0.51 2.58 28.20; -0.51 0.63 26.94; -6.35 6.47 26.94; -6.35 4.52 25.70; -0.51 2.58 24.34; -6.35 4.53 22.16; -0.51 2.58 20.85; -8.30 4.52 19.57; -6.37 6.49 19.57; -6.35 4.51 18.35; -0.72 2.60 16.94; 1.44 4.54 51.61; -0.51 6.48 50.24; -0.51 4.54 48.99; 1.44 6.48 48.99; 1.44 4.54 47.74; -0.51 6.48 46.41; 1.44 4.53 44.21; -0.51 6.48 42.89; -0.51 4.53 41.64; 1.44 6.48 41.64; 1.44 4.53 40.39; -0.51 6.48 39.05; 1.44 4.53 36.86; -0.51 6.47 35.54; -0.51 4.53 34.29; 1.44 6.47 34.29; 1.44 4.53 33.04; -0.51 6.47 31.70; 1.44 4.53 29.51; -0.51 6.47 28.20; -0.51 4.52 26.94; 1.44 6.47 26.94; 1.44 4.52 25.70; -0.51 6.47 24.34; 1.43 4.52 22.16; -0.52 6.47 20.86; -0.52 4.52 19.58; 1.44 6.45 19.57; 1.43 4.52 18.36; -0.54 6.34 16.93; 1.44 8.43 51.61; -0.51 10.38 50.24; -0.51 8.43 48.99; -2.45 2.59 48.99; 1.44 8.43 47.74; -0.51 10.38 46.41; 1.44 8.43 44.21; -0.51 10.37 42.89; -0.51 8.43 41.64; -2.45 2.59 41.64; 1.44 8.43 40.39; -0.51 10.37 39.05; 1.44 8.42 36.86; -0.51 10.37 35.54; -0.51 8.42 34.29; -2.45 2.58 34.29; 1.44 8.42 33.04; -0.51 10.37 31.70; 1.44 8.42 29.51; -0.51 10.36 28.20; -0.51 8.42 26.94; -2.45 2.58 26.94; 1.44 8.42 25.70; -0.51 10.36 24.34; 1.44 8.41 22.16; -4.41 2.58 20.85; -0.50 8.40 19.59; -2.46 2.57 19.60; 1.43 8.43 18.35; -0.51 10.36 17.12; -5.75 4.86 6.00; -4.45 2.60 6.00; -3.81 3.89 8.10; -6.40 3.57 8.07; -5.75 4.85 10.18; -4.45 2.59 10.18; -3.80 3.88 12.28; -6.41 3.55 12.30; -5.75 4.89 14.31; -4.46 2.59 14.37; -1.86 2.92 6.00; -0.56 0.65 6.00; 0.09 1.94 8.10; -2.51 1.62 8.07; -1.85 2.92 10.19; -0.56 0.65 10.18; 0.10 1.94 12.26; -2.50 1.64 12.29; -1.85 2.90 14.46; -0.56 0.64 14.29; -3.15 10.06 6.00; -1.86 7.79 6.00; -1.21 9.08 8.10; -3.81 8.76 8.07; -3.16 10.05 10.19; -1.85 7.79 10.18; -1.22 9.09 12.28; -3.81 8.75 12.34; -3.16 10.07 14.47; -1.95 7.83 14.30; 0.74 8.11 6.00; 2.03 5.84 6.00; 2.68 7.14 8.10; 0.09 6.81 8.07; 0.74 8.12 10.18; 2.03 5.84 10.17; 2.67 7.13 12.26; 0.08 6.81 12.25; 0.75 8.08 14.31; 2.09 5.77 14.30; -4.45 7.46 6.00; -3.16 5.19 6.00; -2.51 6.49 8.10; -5.11 6.16 8.07; -4.44 7.47 10.18; -3.17 5.18 10.18; -2.51 6.48 12.26; -5.09 6.16 12.24; -4.52 7.33 14.45; -3.06 5.14 14.31; -0.56 5.51 6.00; 0.74 3.24 6.00; 1.38 4.54 8.10; -1.21 4.22 8.07; -0.57 5.50 10.18; 0.74 3.24 10.17; 1.39 4.54 12.24; -1.20 4.22 12.34; -0.49 5.64 14.45; 0.69 3.31 14.30"}, "run_times": ["structure search with the learned potential PET-MAD and D3 (210 atoms): 441 s on 16 vCPUs (AMD EPYC).", "r²SCAN+rVV10 relaxation of the stack in our DFT code (210 atoms): 1,140 s on 32 vCPUs (AMD EPYC).", "r²SCAN+rVV10 gating of the stack with frozen ions in our DFT code, 2 runs (210 atoms): 847 to 1,073 s each on 32 vCPUs (AMD EPYC).", "r²SCAN+rVV10 dielectric response of the bulk crystal in our DFT code (6 atoms): 39 s on 16 vCPUs (AMD EPYC)."]}